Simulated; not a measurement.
{"series": "Ions by the loss of Me from ZrMeClₙ, in the gas", "what_changes": "the number of Cl ligands, n", "about": "These values are gathered from the members' own records, and the series may have further members that aren't given here. A pair of members is compared in the methods that have both. The methods disagree on it if two put it in opposite orders, each by more than any stated margin, and it's otherwise too close to tell if one is within that margin. Signs are counted likewise. A percentage is null where the mean size is within the margin. Agreement between methods doesn't show that they're right.", "quantities": [{"quantity": "the threshold at 0 K of dissociative attachment, with the electron on what is lost, in eV", "methods_and_checks": ["A threshold is the least energy that an electron has to bring for the parts at rest, with no barrier or resonance calculated, and a negative one means that the step gives out energy. Single points in PySCF, in a triple-zeta basis with diffuse functions (quadruple zeta for CCSD(T)), on ωB97X-D3(BJ) structures, with a shared spin–orbit shift and, unless the value is vertical, zero-point energy. A member may never have been made. Each ion has the lowest form that any start reached. Other isomers weren't searched for, and may lie lower. Thresholds of attachment aren't checked against measurements."], "members": [{"member": "e⁻ + ZrMe → Zr + CH3⁻", "note": "The methods disagree on the spin of ZrMe: the quartet is lower in PBE0-D3(BJ) and r²SCAN-D4, by up to 0.15 eV. The relaxed ZrMe is taken as the doublet in every method. In the reference determinant of CCSD(T), ZrMe is a mixture of spins (⟨S²⟩ is 1.03, against 0.75 for a pure doublet), which makes CCSD(T) and B2GP-PLYP-D3(BJ) less sure. Its own record has more doubts.", "ωB97M-V": 2.55, "PBE0-D3(BJ)": 2.82, "r²SCAN-D4": 2.78, "B2GP-PLYP-D3(BJ)": 2.55, "CCSD(T)": 2.52}, {"member": "e⁻ + ZrMeCl → ZrCl + CH3⁻", "note": "The singlet of ZrMeCl lies too close to its triplet to be sure of its spin. The doublet of ZrCl lies too close to its quartet to be sure of its spin.", "ωB97M-V": 3.07, "PBE0-D3(BJ)": 3.11, "r²SCAN-D4": 3.02, "B2GP-PLYP-D3(BJ)": 3.18, "CCSD(T)": 3.12}, {"member": "e⁻ + ZrMeCl2 → ZrCl2 + CH3⁻", "ωB97M-V": 3.12, "PBE0-D3(BJ)": 3.16, "r²SCAN-D4": 3.11, "B2GP-PLYP-D3(BJ)": 3.17, "CCSD(T)": 3.11}, {"member": "e⁻ + ZrMeCl3 → ZrCl3 + CH3⁻", "ωB97M-V": 2.95, "PBE0-D3(BJ)": 3.02, "r²SCAN-D4": 2.98, "B2GP-PLYP-D3(BJ)": 3.04, "CCSD(T)": 2.94}], "agreement": {"margin": 0.05, "all methods": {"on_each_member's_sign": {"agree": 4, "disagree": 0}, "on_each_pair's_order": {"agree": 4, "disagree": 0, "too_close_to_tell": 2}}, "PBE0-D3(BJ) against ωB97M-V": {"on_each_member's_sign": {"agree": 4, "disagree": 0}, "on_each_pair's_order": {"agree": 5, "disagree": 0, "too_close_to_tell": 1}, "mean_difference": 0.105, "mean_absolute_difference_as_percent_of_the_mean_size": 3.6, "mean_absolute_difference_in_changes_between_members_as_percent_of_their_mean_size": 39.3}, "r²SCAN-D4 against ωB97M-V": {"on_each_member's_sign": {"agree": 4, "disagree": 0}, "on_each_pair's_order": {"agree": 4, "disagree": 0, "too_close_to_tell": 2}, "mean_difference": 0.05, "mean_absolute_difference_as_percent_of_the_mean_size": 2.7, "mean_absolute_difference_in_changes_between_members_as_percent_of_their_mean_size": 48.1}, "B2GP-PLYP-D3(BJ) against ωB97M-V": {"on_each_member's_sign": {"agree": 4, "disagree": 0}, "on_each_pair's_order": {"agree": 5, "disagree": 0, "too_close_to_tell": 1}, "mean_difference": 0.0625, "mean_absolute_difference_as_percent_of_the_mean_size": 2.1, "mean_absolute_difference_in_changes_between_members_as_percent_of_their_mean_size": 20.2}, "CCSD(T) against ωB97M-V": {"on_each_member's_sign": {"agree": 4, "disagree": 0}, "on_each_pair's_order": {"agree": 5, "disagree": 0, "too_close_to_tell": 1}, "mean_difference": 0.0, "mean_absolute_difference_as_percent_of_the_mean_size": 0.9, "mean_absolute_difference_in_changes_between_members_as_percent_of_their_mean_size": 13.1}}}, {"quantity": "the threshold at 0 K of dissociative ionisation, in eV", "methods_and_checks": ["A threshold is the least energy that an electron has to bring for the parts at rest, with no barrier or resonance calculated, and a negative one means that the step gives out energy. Single points in PySCF, in a triple-zeta basis with diffuse functions (quadruple zeta for CCSD(T)), on ωB97X-D3(BJ) structures, with a shared spin–orbit shift and, unless the value is vertical, zero-point energy. A member may never have been made. Each ion has the lowest form that any start reached. Other isomers weren't searched for, and may lie lower. The check that follows covers only the members that are marked as within it. On 16 measured thresholds of dissociative ionisation (of halomethanes, three hydrides and three carbonyls), ωB97M-V is off by a mean of 0.25 eV (2.1%), which passes the limit of 3% that was set beforehand, as do its trends."], "members": [{"member": "e⁻ + ZrMe → Zr⁺ + CH3 + 2 e⁻", "note": "The methods disagree on the spin of ZrMe: the quartet is lower in PBE0-D3(BJ) and r²SCAN-D4, by up to 0.15 eV. The relaxed ZrMe is taken as the doublet in every method. In the reference determinant of CCSD(T), ZrMe is a mixture of spins (⟨S²⟩ is 1.03, against 0.75 for a pure doublet), which makes CCSD(T) and B2GP-PLYP-D3(BJ) less sure. Its own record has more doubts.", "ωB97M-V": 9.16, "PBE0-D3(BJ)": 9.07, "r²SCAN-D4": 9.01, "B2GP-PLYP-D3(BJ)": 9.02, "CCSD(T)": 9.19}, {"member": "e⁻ + ZrMeCl → ZrCl⁺ + CH3 + 2 e⁻", "note": "The singlet of ZrMeCl lies too close to its triplet to be sure of its spin.", "ωB97M-V": 9.64, "PBE0-D3(BJ)": 9.66, "r²SCAN-D4": 9.56, "B2GP-PLYP-D3(BJ)": 9.59, "CCSD(T)": 9.65}, {"member": "e⁻ + ZrMeCl2 → ZrCl2⁺ + CH3 + 2 e⁻", "ωB97M-V": 10.37, "PBE0-D3(BJ)": 10.31, "r²SCAN-D4": 10.18, "B2GP-PLYP-D3(BJ)": 10.35, "CCSD(T)": 10.42}, {"member": "e⁻ + ZrMeCl3 → ZrCl3⁺ + CH3 + 2 e⁻", "ωB97M-V": 10.89, "PBE0-D3(BJ)": 10.76, "r²SCAN-D4": 10.62, "B2GP-PLYP-D3(BJ)": 10.82, "CCSD(T)": 10.88}], "agreement": {"margin": 0.05, "all methods": {"on_each_member's_sign": {"agree": 4, "disagree": 0}, "on_each_pair's_order": {"agree": 6, "disagree": 0}}, "PBE0-D3(BJ) against ωB97M-V": {"on_each_member's_sign": {"agree": 4, "disagree": 0}, "on_each_pair's_order": {"agree": 6, "disagree": 0}, "mean_difference": -0.065, "mean_absolute_difference_as_percent_of_the_mean_size": 0.7, "mean_absolute_difference_in_changes_between_members_as_percent_of_their_mean_size": 8.1}, "r²SCAN-D4 against ωB97M-V": {"on_each_member's_sign": {"agree": 4, "disagree": 0}, "on_each_pair's_order": {"agree": 6, "disagree": 0}, "mean_difference": -0.173, "mean_absolute_difference_as_percent_of_the_mean_size": 1.7, "mean_absolute_difference_in_changes_between_members_as_percent_of_their_mean_size": 10.3}, "B2GP-PLYP-D3(BJ) against ωB97M-V": {"on_each_member's_sign": {"agree": 4, "disagree": 0}, "on_each_pair's_order": {"agree": 6, "disagree": 0}, "mean_difference": -0.07, "mean_absolute_difference_as_percent_of_the_mean_size": 0.7, "mean_absolute_difference_in_changes_between_members_as_percent_of_their_mean_size": 6.4}, "CCSD(T) against ωB97M-V": {"on_each_member's_sign": {"agree": 4, "disagree": 0}, "on_each_pair's_order": {"agree": 6, "disagree": 0}, "mean_difference": 0.02, "mean_absolute_difference_as_percent_of_the_mean_size": 0.2, "mean_absolute_difference_in_changes_between_members_as_percent_of_their_mean_size": 3.4}}}, {"quantity": "the threshold at 0 K of dissociative attachment, with the electron on what remains, in eV", "methods_and_checks": ["A threshold is the least energy that an electron has to bring for the parts at rest, with no barrier or resonance calculated, and a negative one means that the step gives out energy. Single points in PySCF, in a triple-zeta basis with diffuse functions (quadruple zeta for CCSD(T)), on ωB97X-D3(BJ) structures, with a shared spin–orbit shift and, unless the value is vertical, zero-point energy. A member may never have been made. Each ion has the lowest form that any start reached. Other isomers weren't searched for, and may lie lower. Thresholds of attachment aren't checked against measurements."], "members": [{"member": "e⁻ + ZrMe → Zr⁻ + CH3", "note": "The methods disagree on the spin of ZrMe: the quartet is lower in PBE0-D3(BJ) and r²SCAN-D4, by up to 0.15 eV. The relaxed ZrMe is taken as the doublet in every method. In the reference determinant of CCSD(T), ZrMe is a mixture of spins (⟨S²⟩ is 1.03, against 0.75 for a pure doublet), which makes CCSD(T) and B2GP-PLYP-D3(BJ) less sure. Its own record has more doubts.", "ωB97M-V": 2.31, "PBE0-D3(BJ)": 2.14, "r²SCAN-D4": 1.98, "B2GP-PLYP-D3(BJ)": 2.3, "CCSD(T)": 2.26}, {"member": "e⁻ + ZrMeCl → ZrCl⁻ + CH3", "note": "The singlet of ZrMeCl lies too close to its triplet to be sure of its spin. In the reference determinant of B2GP-PLYP-D3(BJ), ZrCl⁻ is a mixture of spins (⟨S²⟩ is 2.22, against 2.00 for a pure triplet), which makes B2GP-PLYP-D3(BJ) less sure.", "ωB97M-V": 1.99, "PBE0-D3(BJ)": 2.09, "r²SCAN-D4": 1.99, "B2GP-PLYP-D3(BJ)": 2.06, "CCSD(T)": 1.88}, {"member": "e⁻ + ZrMeCl2 → ZrCl2⁻ + CH3", "ωB97M-V": 1.62, "PBE0-D3(BJ)": 1.82, "r²SCAN-D4": 1.65, "B2GP-PLYP-D3(BJ)": 1.65, "CCSD(T)": 1.58}, {"member": "e⁻ + ZrMeCl3 → ZrCl3⁻ + CH3", "note": "The methods disagree on the spin of ZrCl3⁻: the triplet is lower in PBE0-D3(BJ), by up to 0.02 eV. The relaxed ZrCl3⁻ is taken as the singlet in every method. In the reference determinant of B2GP-PLYP-D3(BJ), ZrCl3⁻ is a mixture of spins (⟨S²⟩ is 0.62, against 0.00 for a pure singlet), which makes B2GP-PLYP-D3(BJ) less sure.", "ωB97M-V": 1.58, "PBE0-D3(BJ)": 1.66, "r²SCAN-D4": 1.56, "B2GP-PLYP-D3(BJ)": 1.69, "CCSD(T)": 1.54}], "agreement": {"margin": 0.05, "all methods": {"on_each_member's_sign": {"agree": 4, "disagree": 0}, "on_each_pair's_order": {"agree": 4, "disagree": 0, "too_close_to_tell": 2}}, "PBE0-D3(BJ) against ωB97M-V": {"on_each_member's_sign": {"agree": 4, "disagree": 0}, "on_each_pair's_order": {"agree": 4, "disagree": 0, "too_close_to_tell": 2}, "mean_difference": 0.0525, "mean_absolute_difference_as_percent_of_the_mean_size": 7.3, "mean_absolute_difference_in_changes_between_members_as_percent_of_their_mean_size": 44.1}, "r²SCAN-D4 against ωB97M-V": {"on_each_member's_sign": {"agree": 4, "disagree": 0}, "on_each_pair's_order": {"agree": 4, "disagree": 0, "too_close_to_tell": 2}, "mean_difference": -0.08, "mean_absolute_difference_as_percent_of_the_mean_size": 5.1, "mean_absolute_difference_in_changes_between_members_as_percent_of_their_mean_size": 43.0}, "B2GP-PLYP-D3(BJ) against ωB97M-V": {"on_each_member's_sign": {"agree": 4, "disagree": 0}, "on_each_pair's_order": {"agree": 5, "disagree": 0, "too_close_to_tell": 1}, "mean_difference": 0.05, "mean_absolute_difference_as_percent_of_the_mean_size": 2.9, "mean_absolute_difference_in_changes_between_members_as_percent_of_their_mean_size": 15.6}, "CCSD(T) against ωB97M-V": {"on_each_member's_sign": {"agree": 4, "disagree": 0}, "on_each_pair's_order": {"agree": 5, "disagree": 0, "too_close_to_tell": 1}, "mean_difference": -0.06, "mean_absolute_difference_as_percent_of_the_mean_size": 3.2, "mean_absolute_difference_in_changes_between_members_as_percent_of_their_mean_size": 8.6}}}]}